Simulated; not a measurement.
{"molecule": "Al(SiH3)Cl2", "what": "The cross section and rate for the ionisation of dichloro(silyl)aluminium by electrons, with its polarisability, in the gas", "formula": "H3AlCl2Si", "ligands": {"SiH3": "silyl"}, "about": "Each species is calculated as one molecule in vacuum, in its lowest form found. Molecules are chosen to fill series, and some have never been made.", "series": ["The ions of M(SiH3)Cl2, in the gas", "The ions of AlCl2X, in the gas", "The ions of Al(SiH3)X2, in the gas", "The ions of Al(SiH3)₃₋ₙClₙ, in the gas", "The ions of Al(SiH3)Clₙ, in the gas"], "method": {"structure": "The lowest form found of the neutral, a singlet, from starts that the learned potential OrbMol-v2 proposed. It was relaxed in ωB97X-D3(BJ), in PySCF.", "cross_section": "The binary-encounter-Bethe (BEB) model of Kim and Rudd (Phys. Rev. A 50, 3954), a formula with no fitted constant, on the binding and kinetic energies of Hartree–Fock orbitals from PySCF 2.15.1. Those are in def2-TZVP. The level with the largest share (95%) of the orbital that ωB97X-D3(BJ)'s ion lacks is moved to ωB97M-V's vertical ionisation energy, as is any that lies above that, and the others keep Hartree–Fock's energies, which are often too deep. The rates depend strongly on those levels, so they're rougher than the peak. It's the total over all the ions that a collision gives, but leaves out excitation followed by autoionisation. Orbitals of like energies are listed together. Atoms beyond Ne have that basis uncontracted, and SBKJC core potentials, after Huo and Kim (Chem. Phys. Lett. 319, 576). Ionisation from those cores is left out.", "on_G₀W₀'s_levels": "The same sum, on ωB97X-D3(BJ)'s orbitals in that basis, with their binding energies from PySCF's G₀W₀ (density-fitted, by analytic continuation), and with no level moved. Each estimates a band of the photoelectron spectrum, without spin–orbit coupling, though beyond about 20 eV a real band often breaks up into satellites. Levels that DFT puts deeper than 40 eV only keep DFT's energies, and are marked so. A level's make-up is Löwdin's, in the free atoms' orbitals.", "dipole_and_polarisability": "ωB97M-V without its VV10 term, in PySCF, with all electrons in x2c-TZVPPall and diffuse functions. The polarisability is the electronic part alone, from the dipole in small static fields."}, "checks_against_measurements": ["On 13 measured peak cross sections of main-group molecules (etchants, CO2 and halides of Si, Ga, Ge and Sn), BEB on Hartree–Fock's levels is off by a mean of 1.54 Å² (20.6%), and it misses the limits that were set beforehand (20% in values, 50% in their differences, and 85% of those with the right sign). Its mean signed error is -9.8%, and its largest is 3.71 Å². Its differences between related molecules are 38% off, and 10 of the 11 that are clearly not zero have the right sign. On those 13, BEB on G₀W₀'s levels is off by 22.7%, and misses the limits too. On 7 more (alcohols, oxides of nitrogen and C2H2), which are too few to judge, the two are off by 12.5% and 20.6%, or 16.1% and 19.5% with a rough value for SiMe4.", "The rates, and the cross sections away from the peak, aren't checked.", "On 240 measured photoelectron bands up to 20 eV, of 50 small closed-shell molecules with no metal (matched in order), G₀W₀ is off by a mean of 0.24 eV (1.6%) and at most 1.0 eV, which passes the limit of 3% that was set beforehand. On 58 measured first bands of closed shells, many with heavy atoms, G₀W₀ is off by a mean of 0.15 eV (1.3%) and at most 0.5 eV, which passes the limit of 3% that was set beforehand. Radicals' aren't checked.", "On 16 measured polarisabilities (of hydrides, halides, three metallocenes and OsO4), ωB97M-V is off by a mean of 0.31 Å³ (3.6%), which passes the limit of 6% that was set beforehand, as do its trends. It had no case like this one, so this counts as unchecked."], "vertical_ionisation_energy_eV": {"ωB97M-V": 10.45, "PBE0-D3(BJ)": 10.23, "r²SCAN-D4": 10.09, "B2GP-PLYP-D3(BJ)": 10.37, "CCSD(T)": 10.51}, "Hartree–Fock_orbitals_[binding_eV,kinetic_eV,electrons]": [[10.9, 15.6, 2, "moved to the ionisation energy"], [12.7, 23.1, 4], [13.2, 20.4, 2], [13.5, 15.4, 4], [13.5, 19.2, 2], [14.3, 21.9, 2], [16.0, 18.0, 2], [20.0, 8.3, 2], [29.6, 14.2, 4]], "BEB_cross_section_Å²": {"12 eV": 0.268, "15 eV": 1.74, "20 eV": 5.22, "30 eV": 9.67, "50 eV": 12.7, "70 eV": 13.0, "100 eV": 12.3, "200 eV": 9.23, "500 eV": 5.18, "1000 eV": 3.08}, "its_peak": {"eV": 64, "Å²": 13.1}, "BEB_rate_coefficient_for_Maxwellian_electrons_m³_per_s": {"kT = 2 eV": {"value": 2.5e-16, "with_the_methods'_highest_and_lowest_ionisation_energies": [2.4e-16, 2.8e-16]}, "kT = 3 eV": {"value": 2.4e-15, "with_the_methods'_highest_and_lowest_ionisation_energies": [2.4e-15, 2.6e-15]}, "kT = 5 eV": {"value": 1.8e-14, "with_the_methods'_highest_and_lowest_ionisation_energies": [1.7e-14, 1.8e-14]}, "kT = 10 eV": {"value": 9.5e-14, "with_the_methods'_highest_and_lowest_ionisation_energies": [9.5e-14, 9.7e-14]}}, "on_G₀W₀'s_levels": {"G₀W₀_levels_[binding_eV,kinetic_eV,electrons,make-up]": [[10.7, 16.5, 2, "40% Si 3p, 30% Cl 3p"], [11.9, 23.8, 2, "96% Cl 3p"], [12.2, 22.9, 2, "99% Cl 3p"], [12.7, 19.9, 4, "78% Cl 3p"], [13.0, 15.2, 4, "49% H 1s, 34% Si 3p"], [13.6, 21.6, 2, "83% Cl 3p"], [15.2, 17.5, 2, "66% Cl 3p"], [18.3, 8.2, 2, "49% Si 3s, 37% H 1s"], [25.1, 14.3, 4, "84% Cl 3s"]], "BEB_cross_section_Å²": {"12 eV": 0.219, "15 eV": 2.18, "20 eV": 6.01, "30 eV": 10.8, "50 eV": 14.0, "70 eV": 14.2, "100 eV": 13.2, "200 eV": 9.88, "500 eV": 5.51, "1000 eV": 3.27}, "its_peak": {"eV": 62, "Å²": 14.2}, "BEB_rate_coefficient_for_Maxwellian_electrons_m³_per_s": {"kT = 2 eV": 2.9e-16, "kT = 3 eV": 2.8e-15, "kT = 5 eV": 2e-14, "kT = 10 eV": 1.1e-13}, "agreement": "Its first level, at 10.66 eV, is 2% above ωB97M-V's vertical ionisation energy. Its peak is 9% above that on Hartree–Fock's levels, and its rate at kT = 3 eV is 17% above theirs."}, "in_ωB97M-V": {"dipole_moment_D": 1.49, "mean_polarisability_Å³": 12.7}, "atoms_in_ωB97X-D3(BJ)_Å": "Al 0.000 0.000 0.000; Si -1.549 0.659 1.734; H -0.793 0.958 2.978; H -2.309 1.870 1.336; H -2.501 -0.444 2.018; Cl 0.543 1.285 -1.553; Cl 0.877 -1.895 0.008", "run_times": ["ωB97X-D3(BJ) relaxations of a neutral species, with its vibrations, and its single points in four functionals and with spin–orbit coupling, and its ions at that structure, its Hartree–Fock orbitals and its dipole in small fields, in PySCF (7 atoms): 292 s on 4 vCPUs (Intel Xeon).", "ωB97X-D3(BJ) single points of a neutral and its cation, with the neutral's Hartree–Fock orbitals and G0W0 levels, in PySCF (7 atoms): 30 s on 4 vCPUs (Intel Xeon)."]}